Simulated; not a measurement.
{"step": "SiH3N(CH3)2* → SiH2N(CH3)2* + H*", "covered_by": "Br*, 8 in the cell, or 6.4 a nm²", "face": "tetragonal WSi₂(112)", "about": "Part of a network of reactions for the thermal atomic layer deposition of WSi2 on itself. The slab was cut from the crystal at rev-vdW-DF2's lattice (a = 3.226, c = 7.858 Å), and is 8.4 Å thick, with its lowest 57% of atoms held and Si outermost. In rev-vdW-DF2 it had the lowest surface energy of 19 endings of 9 low-index faces that aren't polar, each in its smallest cell, at chemical potentials midway between those of the film's equilibria with its two neighbouring solids. In rev-vdW-DF2's tests of this slab with Cl, CO and an adatom, a finer k-mesh than the energies' moved an energy of adsorption by up to 0.005 eV (0.3%), a wider cell (where the site was the same) by 0.04 eV (2.4%), and more held layers by 0.09 eV (5.5%), where the percentages are of those energies' mean size. Its outer atoms shift off their symmetric places, in patterns that lie within 0.02 eV a cell of one another. The film is taken to be this form of the crystal, though it may grow in another, or be amorphous.", "method": "Plane-wave PAW DFT in our DFT code. rev-vdW-DF2 made the structures and vibrations, from starts that learned potentials proposed, and r²SCAN+rVV10, optB88-vdW and RPBE are single points on those structures. optB88-vdW is close kin to rev-vdW-DF2, so their agreement shows little. RPBE has no dispersion, so it binds large fragments too weakly, to the slab and to each other. A star marks what is adsorbed. Energies are electronic, with no zero-point energy unless they say so. PET-MAD ran with D3 dispersion. The slab is W24Si60, with its lowest 48 atoms held, in a cell of 1.24 nm² by 27.5 Å, with a dipole correction. Its k-mesh is 2×2 shifted for structures and 3×3 for energies, which are extrapolated from a Gaussian smearing of 0.2 eV. Each energy had a search for lower electronic states. rev-vdW-DF2's also tested for a magnet, and the other methods have spin only where it found one. In a bond or a structure the slab's atoms are marked (s) and the layer's (l), and z is from the slab's highest atom under the layer alone. Atoms count as bonded within 1.22 times the sum of their covalent radii plus 0.1 Å, and hollows of different stacking aren't told apart. Wavenumbers are with the slab held still, so by the reduced mass the stretch of a bond to one of its atoms is too low, by up to about half where that atom is much the lighter. The layer is held still too, so the stretch of a heavy atom's bond to one of its light atoms can be several times too low. The layer's copies are spectators, and whatever the equation names is added to them. Every structure has that same count, which stay whole on the slab but are arranged anew, and its energy is taken against the layer alone, as its own search arranged it, which needn't be the lowest way. What is added can squeeze the spectators into the rest of a small cell, which can cost more than on a wide face at this coverage. Only a metal atom that is added, bare or in a complex, may bond to spectators, and not if one of its ligands is their like. Any other bond to one counts as another species, and so as another step. Whether such a layer would form, or last at a process's temperature, isn't tested here. Each reactant and product is at its lowest found, in a cell of its own with the whole layer. But SiH3N(CH3)2* was sought by landing the free molecule, so a lower form may lie behind a barrier. A path may pass through such a form, and the values still count from the given one.", "the_layer_alone_in_rev-vdW-DF2": {"copies_by_their_bonds": {"Br to 1 Si": 6, "Br to 1 Si and 1 W": 2}, "it_rebuilds_the_face": "It moves atoms of the slab by up to about 0.9 Å."}, "search": "The learned potential PET-MAD began 18 scans and 40 guesses with the bonds half made, tried tops in 80 further arrangements of the spectators, and refined the lowest. DFT tried 3 of its lowest paths, and a lower one may exist. Moves between sites, of the spectators too, are taken to be faster than the step.", "known_errors": ["Against 15 barriers of small molecules on Ru, Rh, Ir and NiAl, derived from measurements (three are those of functionals that match molecular beams, one of them RPBE), the mean absolute error was 0.41 eV (46% of the mean size) in rev-vdW-DF2, 0.50 (55%) in r²SCAN+rVV10, 0.35 (39%) in optB88-vdW and 0.16 (18%) in RPBE. On average rev-vdW-DF2 put the 7 from the gas 0.56 eV (77%) too low, the 5 splittings on the surface 0.29 eV (31%) too low and the 3 recombinations 0.28 eV (22%) too high. In rev-vdW-DF2, 29 differences between them of over 0.2 eV (0.87 on average) were 58% off, and 86% had the right sign. So rev-vdW-DF2 missed our pass mark (0.2 eV and 25%, with differences under 50% off and 85% right in sign). RPBE met it. Trends between faces are barely tested. No measured case had a halogen, a precursor or a large ligand, or was on Mo or a silicide.", "That check is of clean faces. Among spectators only two values were checked, water's binding among O on Ru and CO's barrier to burning among O on Rh (with 0.44 of a layer, against the measured 0.5), and the mean absolute error was 0.18 eV (20% of the mean size) in rev-vdW-DF2, 0.33 (37%) in r²SCAN+rVV10, 0.18 (21%) in optB88-vdW and 0.27 (30%) in RPBE. These are too few for a pass.", "A lower arrangement may exist. A fragment that is no step's reactant has seldom had such a start.", "Of 161 random states and tops on covered faces, a search twice as long from another seed found one lower by over 0.1 eV for 29 (18%), by 1.12 eV at most, and only a higher one for 25. It found one for 1 of the 2 that had none.", "In 14 random cases with no spin in the narrower cells, VASP's r²SCAN+rVV10 gave the saddles' heights over their two ends within 0.008 eV of this program's on average (1.0% of their mean size), and 0.04 eV at worst."], "outcome": "The top is a saddle that was converged on DFT's forces, with a negative curvature along its mode. DFT relaxations from its two sides gave the structures before and after it. Those could stop at 0.05 eV/Å, so either may be a shelf and no true minimum. It's the highest point of a path of several stages, not all of which DFT followed. The reactants are still whole on both sides of this saddle, so it only changes how they're bound. ", "top_above_the_reactants_eV": {"covered": {"rev-vdW-DF2": 1.0, "r²SCAN+rVV10": 0.93, "optB88-vdW": 1.2, "RPBE": 2.35, "range": "1.42 eV, 104% of their mean size (0.27 eV without RPBE)"}, "clean": {"rev-vdW-DF2": 0.35, "r²SCAN+rVV10": 0.39, "optB88-vdW": 0.41, "RPBE": 0.39}}, "top_above_the_free_molecule_eV": {"covered": {"rev-vdW-DF2": 0.58, "r²SCAN+rVV10": 0.47, "optB88-vdW": 0.62, "RPBE": 2.74, "range": "2.27 eV, 206% of their mean size (0.15 eV without RPBE)", "signs": "agree"}, "clean": {"rev-vdW-DF2": -0.96, "r²SCAN+rVV10": -1.04, "optB88-vdW": -0.92, "RPBE": 0.15}}, "rise_of_the_top_from_the_clean_face_eV": {"rev-vdW-DF2": 1.54, "r²SCAN+rVV10": 1.51, "optB88-vdW": 1.54, "RPBE": 2.59, "range": "1.08 eV, 60% of their mean size (0.03 eV without RPBE)", "signs": "agree"}, "rates": {"about": "By transition-state theory, at kT/h over the highest in free energy of the top and the two sides, with no tunnelling, diffusion or count of equivalent paths. Where two fragments meet, a constant is per site, and is to be multiplied by both coverages. The adsorbate's atoms vibrate harmonically on a rigid slab, with imaginary modes and those under 50 cm⁻¹ raised to that, which understates the entropy of what is loosely bound. They leave out the layer's own vibrations and the entropy of its arrangements. The products apart have no energy here, so no rise to them is counted.", "°C": [200, 300, 400], "forward": {"rev-vdW-DF2_zero_point_change_to_the_top_eV": 0.02, "rev-vdW-DF2_prefactor_over_the_top_at_300_°C_per_s": "1.4e+10", "log10_rate_constant_per_s": {"rev-vdW-DF2": [-0.6, 1.2, 2.5], "r²SCAN+rVV10": [0.1, 1.8, 3.0], "optB88-vdW": [-2.7, -0.5, 1.0], "RPBE": [-15.1, -10.7, -7.6], "range": [15.2, 12.5, 10.6], "range_without_RPBE": [2.8, 2.3, 2.0]}}, "from_the_gas": {"about": "Of an ideal gas that is trapped at every collision, and then either leaves or takes this step, on 15 sites a nm². It assumes a free way to where the path begins, which may be a ready hole in the layer, so the real chance may be orders of magnitude lower.", "collisions_per_site_and_s_at_10_Pa": [9300.0, 8500.0, 7800.0], "log10_chance_per_collision_if_the_way_in_is_free": {"rev-vdW-DF2": [-13.3, -12.0, -11.1], "r²SCAN+rVV10": [-12.1, -11.0, -10.3], "optB88-vdW": [-13.7, -12.4, -11.4], "RPBE": [-36.3, -31.0, -27.3], "range": [24.2, 20.0, 17.0], "range_without_RPBE": [1.6, 1.4, 1.1]}}}, "in_rev-vdW-DF2": {"apart": {"SiH3N(CH3)2*": "it lies clear of the slab", "H*": "H to 1 W"}, "along_the_path": {"before": {"eV_against_the_top_on_the_structures_mesh": -0.83, "parting_Si10–H12_Å": 1.48, "bonded": "N to 1 Si"}, "top": {"eV_against_the_top_on_the_structures_mesh": 0.0, "parting_Si10–H12_Å": 1.59, "bonded": "N to 1 Si; Si to 1 Si; H to 1 Si"}, "after": {"eV_against_the_top_on_the_structures_mesh": -0.45, "parting_Si10–H12_Å": 1.9, "bonded": "N to 1 Si; Si to 2 Si and 1 W; H to 1 Si"}}, "at_the_top": {"bonds_to_the_slab_Å": {"N5–Si(s)": [1.9], "Si10–Si(s)": [2.74], "H12–Si(s)": [1.86]}, "own_bonds_Å": {"C1–N5": 1.48, "N5–C6": 1.48, "N5–Si10": 1.94, "Si10–H11": 1.5, "Si10–H12": 1.59, "Si10–H13": 1.48}, "bader_charge_e": -0.38, "bader_charges_e": {"C1": 0.27, "N5": -1.53, "C6": 0.26, "Si10": 2.32}, "work_function_eV": {"the_layer_alone": 5.37, "with_it": 4.7}, "wavenumbers_cm-1": "167i 123 136 166 194 211 216 278 283 338 375 457 508 646 757 817 874 907 999 1069 1071 1097 1143 1193 1369 1400 1407 1425 1437 1446 1457 2083 2191 2935 2945 3001 3019 3058 3074", "to_the_nearest_spectators_Å": ["H9–Br(l) 2.54", "H4–Br(l) 2.55", "H7–Br(l) 2.93"], "structure_Å": "C1 0.00 0.00 2.12; H2 0.65 0.55 1.43; H3 0.17 0.40 3.13; H4 0.25 -1.07 2.10; N5 -1.43 0.20 1.76; C6 -2.24 -0.53 2.77; H7 -1.91 -1.58 2.80; H8 -2.08 -0.08 3.76; H9 -3.30 -0.49 2.51; Si10 -1.91 2.07 1.65; H11 -1.67 2.33 3.11; H12 -1.84 3.59 1.17; H13 -3.34 1.78 1.42; Si(s) -1.83 -0.05 -0.08; Si(s) -1.55 4.10 -0.59; Br(l) -5.73 0.18 2.22; Br(l) 1.38 -3.36 2.23; Br(l) -4.16 -3.43 2.49"}}, "notes": ["SiH3N(CH3)2* is bound differently on the clean face (N to 1 Si), so the two faces' values are of unlike states.", "The two faces' tops are bound in unlike ways, so their difference includes a change of path.", "In RPBE the reactant lies above the free molecule at this structure, so barriers and rates from that state mean little there."], "notes_on_the_results": {"doubts": ["SiH3N(CH3)2*, with the layer, moves an atom of the slab by about 0.97 Å, so it doesn't simply lie on the face as that was cut.", "H*, with the layer, moves an atom of the slab by about 1.59 Å, so it doesn't simply lie on the face as that was cut.", "The top, with the layer, moves an atom of the slab by about 1.14 Å, so it doesn't simply lie on the face as that was cut."]}, "run_times": ["a search for a fragment's layers with the learned potential PET-MAD (100 atoms): 1,198 s on 16 vCPUs (AMD EPYC).", "anneals by molecular dynamics, and relaxations with a learned potential, and not DFT (92 atoms): 98 s on one shared H100.", "relaxations with a learned potential, and not DFT (92 atoms): 2 s on one shared H100.", "rev-vdW-DF2 relaxation of a slab in our DFT code, 5 runs (92 atoms): 66 to 248 s each on 16 vCPUs (AMD EPYC, Intel Xeon).", "rev-vdW-DF2 single point on a slab in our DFT code, with a search for lower electronic states, 4 runs (92 to 105 atoms): 29 to 569 s each on 16 vCPUs (AMD EPYC, Intel Xeon).", "a search for a fragment's poses with the learned potential PET-MAD (97 atoms): 691 s on 16 vCPUs (Intel Xeon).", "a search for a step's saddles with the learned potential PET-MAD, 3 runs (97 to 105 atoms): 964 to 2,356 s each on 16 vCPUs (AMD EPYC, Intel Xeon).", "a search for a fragment's poses among spectators with the learned potential PET-MAD (105 atoms): 550 s on 16 vCPUs (AMD EPYC).", "rev-vdW-DF2 search for a saddle and its ends in our DFT code, with the learned potential PET-MAD choosing the steps, 4 runs (105 atoms): 107 to 767 s each on 16 vCPUs (AMD EPYC).", "r²SCAN+rVV10 single point on a slab in our DFT code, with a search for lower electronic states, 2 runs (92 to 105 atoms): 214 to 324 s each on 16 vCPUs (Intel Xeon).", "optB88-vdW single point on a slab in our DFT code, with a search for lower electronic states, 2 runs (92 to 105 atoms): 50 to 75 s each on 16 vCPUs (AMD EPYC, Intel Xeon).", "RPBE single point on a slab in our DFT code, with a search for lower electronic states, 2 runs (92 to 105 atoms): 40 to 48 s each on 16 vCPUs (AMD EPYC, Intel Xeon).", "rev-vdW-DF2 force constants of an adsorbate by finite differences in our DFT code, 3 runs (105 atoms): 462 to 521 s each on 16 vCPUs (AMD EPYC, Intel Xeon)."]}